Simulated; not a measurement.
{"series": "A free film of a compound in the phase monoclinic (P2₁/c) with (111) faces, 5 layers of cations thick, at its crystal's own lattice, with 4 × (O replaced by NH) on each face of the cell", "what_changes": "the compound", "about": "These values are gathered from the members' own records, and the series may have further members that aren't given here. A pair of members is compared in the methods that have both. The methods disagree on it if two put it in opposite orders, each by more than any stated margin, and it's otherwise too close to tell if one is within that margin. Signs are counted likewise. A percentage is null where the mean size is within the margin. Agreement between methods doesn't show that they're right.", "quantities": [{"quantity": "the mean surface energy of its two faces, against free NH3 and H2O at 0 K, in J/m²", "methods_and_checks": ["Single points, in VASP unless another code is named, on r²SCAN+rVV10 structures that the learned potential PET-MAD searched, at 0 K with static nuclei. One-shot HSE06 is HSE06's energy and levels on r²SCAN+rVV10's orbitals, without self-consistency. It hasn't been checked against measurements. A search with twice the effort, from another seed, found a lower form, by over 0.02 J/m², in 3 of 34 films with an ending or moved ions that keep their phase. The largest gain was 0.09 J/m², or 8% of their mean surface energy. The records give the forms so found, but a film with no such start may have missed as much."], "members": [{"member": "HfO2", "r²SCAN+rVV10": 3.136, "r²SCAN": 2.938, "PBEsol": 2.692, "LDA": 2.935, "one-shot HSE06": 2.684}, {"member": "ZrO2", "r²SCAN+rVV10": 3.017, "r²SCAN": 2.836, "PBEsol": 2.632, "LDA": 2.873, "one-shot HSE06": 2.633}, {"member": "Hf0.5Zr0.5O2", "r²SCAN+rVV10": 3.069, "r²SCAN": 2.879, "PBEsol": 2.652, "LDA": 2.894, "one-shot HSE06": 2.649}], "agreement": {"margin": 0.02, "all methods": {"on_each_member's_sign": {"agree": 3, "disagree": 0}, "on_each_pair's_order": {"agree": 2, "disagree": 0, "too_close_to_tell": 1}}, "r²SCAN against r²SCAN+rVV10": {"on_each_member's_sign": {"agree": 3, "disagree": 0}, "on_each_pair's_order": {"agree": 3, "disagree": 0}, "mean_difference": -0.19, "mean_absolute_difference_as_percent_of_the_mean_size": 6.2, "mean_absolute_difference_in_changes_between_members_as_percent_of_their_mean_size": 14.3}, "PBEsol against r²SCAN+rVV10": {"on_each_member's_sign": {"agree": 3, "disagree": 0}, "on_each_pair's_order": {"agree": 2, "disagree": 0, "too_close_to_tell": 1}, "mean_difference": -0.415, "mean_absolute_difference_as_percent_of_the_mean_size": 13.5, "mean_absolute_difference_in_changes_between_members_as_percent_of_their_mean_size": 49.6}, "LDA against r²SCAN+rVV10": {"on_each_member's_sign": {"agree": 3, "disagree": 0}, "on_each_pair's_order": {"agree": 3, "disagree": 0}, "mean_difference": -0.173, "mean_absolute_difference_as_percent_of_the_mean_size": 5.6, "mean_absolute_difference_in_changes_between_members_as_percent_of_their_mean_size": 47.9}, "one-shot HSE06 against r²SCAN+rVV10": {"on_each_member's_sign": {"agree": 3, "disagree": 0}, "on_each_pair's_order": {"agree": 2, "disagree": 0, "too_close_to_tell": 1}, "mean_difference": -0.419, "mean_absolute_difference_as_percent_of_the_mean_size": 13.6, "mean_absolute_difference_in_changes_between_members_as_percent_of_their_mean_size": 57.1}}}, {"quantity": "the film's energy over the compound's usual crystal, against free NH3 and H2O at 0 K, in meV per cation", "methods_and_checks": ["Single points, in VASP unless another code is named, on r²SCAN+rVV10 structures that the learned potential PET-MAD searched, at 0 K with static nuclei. One-shot HSE06 is HSE06's energy and levels on r²SCAN+rVV10's orbitals, without self-consistency. It hasn't been checked against measurements. A search with twice the effort, from another seed, found a lower form, by over 0.02 J/m², in 3 of 34 films with an ending or moved ions that keep their phase. The largest gain was 0.09 J/m², or 8% of their mean surface energy. The records give the forms so found, but a film with no such start may have missed as much."], "members": [{"member": "HfO2", "r²SCAN+rVV10": 951.2, "r²SCAN": 891.2, "PBEsol": 816.3, "LDA": 890.3, "one-shot HSE06": 814.0}, {"member": "ZrO2", "r²SCAN+rVV10": 930.4, "r²SCAN": 874.6, "PBEsol": 811.7, "LDA": 886.1, "one-shot HSE06": 812.0}, {"member": "Hf0.5Zr0.5O2", "r²SCAN+rVV10": 938.3, "r²SCAN": 880.4, "PBEsol": 811.0, "LDA": 884.8, "one-shot HSE06": 809.9}], "agreement": {"margin": 3.0, "all methods": {"on_each_member's_sign": {"agree": 3, "disagree": 0}, "on_each_pair's_order": {"agree": 1, "disagree": 0, "too_close_to_tell": 2}}, "r²SCAN against r²SCAN+rVV10": {"on_each_member's_sign": {"agree": 3, "disagree": 0}, "on_each_pair's_order": {"agree": 3, "disagree": 0}, "mean_difference": -57.9, "mean_absolute_difference_as_percent_of_the_mean_size": 6.2, "mean_absolute_difference_in_changes_between_members_as_percent_of_their_mean_size": 20.2}, "PBEsol against r²SCAN+rVV10": {"on_each_member's_sign": {"agree": 3, "disagree": 0}, "on_each_pair's_order": {"agree": 2, "disagree": 0, "too_close_to_tell": 1}, "mean_difference": -127.0, "mean_absolute_difference_as_percent_of_the_mean_size": 13.5, "mean_absolute_difference_in_changes_between_members_as_percent_of_their_mean_size": 77.9}, "LDA against r²SCAN+rVV10": {"on_each_member's_sign": {"agree": 3, "disagree": 0}, "on_each_pair's_order": {"agree": 2, "disagree": 0, "too_close_to_tell": 1}, "mean_difference": -52.9, "mean_absolute_difference_as_percent_of_the_mean_size": 5.6, "mean_absolute_difference_in_changes_between_members_as_percent_of_their_mean_size": 79.8}, "one-shot HSE06 against r²SCAN+rVV10": {"on_each_member's_sign": {"agree": 3, "disagree": 0}, "on_each_pair's_order": {"agree": 1, "disagree": 0, "too_close_to_tell": 2}, "mean_difference": -128.0, "mean_absolute_difference_as_percent_of_the_mean_size": 13.6, "mean_absolute_difference_in_changes_between_members_as_percent_of_their_mean_size": 90.4}}}, {"quantity": "the film's gap, in eV", "methods_and_checks": ["Single points, in VASP unless another code is named, on r²SCAN+rVV10 structures that the learned potential PET-MAD searched, at 0 K with static nuclei. One-shot HSE06 is HSE06's energy and levels on r²SCAN+rVV10's orbitals, without self-consistency. The crystals' ionisation energies in HSE06, one-shot or self-consistent, against 9 from photoemission on oxides and GaN: 7% off on average (our mark is 10%), and 3 are too large in size; the changes between them are 71% off (mark 50%), and 24 of 27 go the right way. This missed our marks. A search with twice the effort, from another seed, found a lower form, by over 0.02 J/m², in 3 of 34 films with an ending or moved ions that keep their phase. The largest gain was 0.09 J/m², or 8% of their mean surface energy. The records give the forms so found, but a film with no such start may have missed as much. With hydrogen on the faces, the levels depend on which of several nearly tied arrangements is lowest. In 33 of our first 94 watered films with several forms, those within 0.1 eV of each other differed by over 0.5 eV in the vacuum's step, and by up to 1.9 eV, or 30% of an ionisation energy. One-shot gaps are wider than self-consistent ones by 10% in TiO2, 32% in CeO2, and within 5% of them in our other compounds that had both."], "members": [{"member": "HfO2", "r²SCAN+rVV10": 3.99, "one-shot HSE06": 4.82}, {"member": "ZrO2", "r²SCAN+rVV10": 3.88, "one-shot HSE06": 4.9}, {"member": "Hf0.5Zr0.5O2", "r²SCAN+rVV10": 3.77, "one-shot HSE06": 4.77}], "agreement": {"margin": 0.05, "one-shot HSE06 against r²SCAN+rVV10": {"on_each_member's_sign": {"agree": 3, "disagree": 0}, "on_each_pair's_order": {"agree": 1, "disagree": 1, "too_close_to_tell": 1}, "mean_difference": 0.95, "mean_absolute_difference_as_percent_of_the_mean_size": 24.5, "mean_absolute_difference_in_changes_between_members_as_percent_of_their_mean_size": 86.4}}}, {"quantity": "the crystal's ionisation energy through the film's faces, as their mean, in eV", "methods_and_checks": ["Single points, in VASP unless another code is named, on r²SCAN+rVV10 structures that the learned potential PET-MAD searched, at 0 K with static nuclei. One-shot HSE06 is HSE06's energy and levels on r²SCAN+rVV10's orbitals, without self-consistency. The crystals' ionisation energies in HSE06, one-shot or self-consistent, against 9 from photoemission on oxides and GaN: 7% off on average (our mark is 10%), and 3 are too large in size; the changes between them are 71% off (mark 50%), and 24 of 27 go the right way. This missed our marks. A search with twice the effort, from another seed, found a lower form, by over 0.02 J/m², in 3 of 34 films with an ending or moved ions that keep their phase. The largest gain was 0.09 J/m², or 8% of their mean surface energy. The records give the forms so found, but a film with no such start may have missed as much. With hydrogen on the faces, the levels depend on which of several nearly tied arrangements is lowest. In 33 of our first 94 watered films with several forms, those within 0.1 eV of each other differed by over 0.5 eV in the vacuum's step, and by up to 1.9 eV, or 30% of an ionisation energy. One-shot gaps are wider than self-consistent ones by 10% in TiO2, 32% in CeO2, and within 5% of them in our other compounds that had both."], "members": [{"member": "HfO2", "r²SCAN+rVV10": 5.65, "one-shot HSE06": 6.39}, {"member": "ZrO2", "r²SCAN+rVV10": 5.6, "one-shot HSE06": 6.33}, {"member": "Hf0.5Zr0.5O2", "r²SCAN+rVV10": 5.65, "one-shot HSE06": 6.38}], "agreement": {"margin": 0.05, "one-shot HSE06 against r²SCAN+rVV10": {"on_each_member's_sign": {"agree": 3, "disagree": 0}, "on_each_pair's_order": {"agree": 0, "disagree": 0, "too_close_to_tell": 3}, "mean_difference": 0.733, "mean_absolute_difference_as_percent_of_the_mean_size": 13.0, "mean_absolute_difference_in_changes_between_members_as_percent_of_their_mean_size": null}}}, {"quantity": "the energy of the change from the bare film, against free NH3 and H2O at 0 K, in eV for each (O replaced by NH)", "methods_and_checks": ["Single points, in VASP unless another code is named, on r²SCAN+rVV10 structures that the learned potential PET-MAD searched, at 0 K with static nuclei. One-shot HSE06 is HSE06's energy and levels on r²SCAN+rVV10's orbitals, without self-consistency. It hasn't been checked against measurements. A search with twice the effort, from another seed, found a lower form, by over 0.02 J/m², in 3 of 34 films with an ending or moved ions that keep their phase. The largest gain was 0.09 J/m², or 8% of their mean surface energy. The records give the forms so found, but a film with no such start may have missed as much."], "members": [{"member": "HfO2", "r²SCAN+rVV10": 1.066, "r²SCAN": 1.1, "PBEsol": 0.978, "LDA": 0.979, "one-shot HSE06": 1.011}, {"member": "ZrO2", "r²SCAN+rVV10": 1.12, "r²SCAN": 1.153, "PBEsol": 1.04, "LDA": 1.044, "one-shot HSE06": 1.072}, {"member": "Hf0.5Zr0.5O2", "r²SCAN+rVV10": 1.09, "r²SCAN": 1.123, "PBEsol": 1.004, "LDA": 1.005, "one-shot HSE06": 1.036}], "agreement": {"margin": 0.03, "all methods": {"on_each_member's_sign": {"agree": 3, "disagree": 0}, "on_each_pair's_order": {"agree": 1, "disagree": 0, "too_close_to_tell": 2}}, "r²SCAN against r²SCAN+rVV10": {"on_each_member's_sign": {"agree": 3, "disagree": 0}, "on_each_pair's_order": {"agree": 1, "disagree": 0, "too_close_to_tell": 2}, "mean_difference": 0.0333, "mean_absolute_difference_as_percent_of_the_mean_size": 3.1, "mean_absolute_difference_in_changes_between_members_as_percent_of_their_mean_size": 1.9}, "PBEsol against r²SCAN+rVV10": {"on_each_member's_sign": {"agree": 3, "disagree": 0}, "on_each_pair's_order": {"agree": 1, "disagree": 0, "too_close_to_tell": 2}, "mean_difference": -0.0847, "mean_absolute_difference_as_percent_of_the_mean_size": 7.8, "mean_absolute_difference_in_changes_between_members_as_percent_of_their_mean_size": 14.8}, "LDA against r²SCAN+rVV10": {"on_each_member's_sign": {"agree": 3, "disagree": 0}, "on_each_pair's_order": {"agree": 1, "disagree": 0, "too_close_to_tell": 2}, "mean_difference": -0.0827, "mean_absolute_difference_as_percent_of_the_mean_size": 7.6, "mean_absolute_difference_in_changes_between_members_as_percent_of_their_mean_size": 20.4}, "one-shot HSE06 against r²SCAN+rVV10": {"on_each_member's_sign": {"agree": 3, "disagree": 0}, "on_each_pair's_order": {"agree": 1, "disagree": 0, "too_close_to_tell": 2}, "mean_difference": -0.0523, "mean_absolute_difference_as_percent_of_the_mean_size": 4.8, "mean_absolute_difference_in_changes_between_members_as_percent_of_their_mean_size": 13.0}}}, {"quantity": "the mean surface stress, in N/m", "methods_and_checks": ["Single points, in VASP unless another code is named, on r²SCAN+rVV10 structures that the learned potential PET-MAD searched, at 0 K with static nuclei. One-shot HSE06 is HSE06's energy and levels on r²SCAN+rVV10's orbitals, without self-consistency. It hasn't been checked against measurements. A search with twice the effort, from another seed, found a lower form, by over 0.02 J/m², in 3 of 34 films with an ending or moved ions that keep their phase. The largest gain was 0.09 J/m², or 8% of their mean surface energy. The records give the forms so found, but a film with no such start may have missed as much."], "members": [{"member": "HfO2", "r²SCAN+rVV10": 2.21}, {"member": "ZrO2", "r²SCAN+rVV10": 2.25}, {"member": "Hf0.5Zr0.5O2", "r²SCAN+rVV10": 2.04}]}]}